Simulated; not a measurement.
{"formula": "ScAuAl", "space_group": "P-62c", "property": "optical response and colour of a metal", "method": {"name": "r²SCAN", "program": "dft", "known_error": "In our tests on 21 metals, its reflectance near 633 nm missed the measured one by 4 percentage points in the median, but by 19 to 28 in copper, TiN and AuAl₂, and in an earlier test by 38 in VN."}, "notes": ["The spectrum is that of independent particles, without local fields or spin–orbit coupling. The free electrons' damping isn't calculated, but taken as 0.1 eV. The transitions between bands are smeared by 0.1 eV, and their lifetimes, which would smooth peaks and dips, are left out.", "A reflectance is a flat surface's at normal incidence, and the colour is that of its mirror reflection in daylight. They and ε are means over polarisations. The film is free-standing and has that mean ε, and the sunlight is AM1.5G. The sphere is far smaller than the wavelength, and a value for a range is a mean over photon energy.", "r²SCAN puts the filled d bands of Au too high, so any transitions from them begin too low, in a true metal by some tenths of an eV.", "The lowest plasmon is taken as the first energy at which ε₁ rises through zero with an ε₂ under 2, or under 5 if that zero is sharp. The strongest peak of energy loss can lie far higher. Over 8 eV ε₁ often grazes zero, so the plasmon can be many eV wide, and another zero could have counted. Its energy hasn't been tested against measurement."], "values": {"unscreened_plasma_energy_of_free_electrons_eV": 2.95, "least_unscreened_plasma_energy_over_polarisations_eV": 2.01, "polarisation_of_plasmon_and_onset": "along c", "lowest_plasmon_eV": 12.7, "interband_onset_eV": null, "reflectance_percent": {"450 nm": 52, "550 nm": 54, "633 nm": 54, "650 nm": 55}, "permittivity_at_633_nm": {"ε1": -0.28, "ε2": 21}, "interband_ε2": {"0.5 eV": 33, "0.75 eV": 19, "1 eV": 34, "1.25 eV": 41, "1.5 eV": 35, "2 eV": 20, "3 eV": 11, "5 eV": 6.7}, "plasmonic_quality_−ε1/ε2_at_633_nm": 0.01, "colour_CIELAB": {"L*": 79, "a*": -2, "b*": 2, "C*": 3}, "sunlight_absorbed_by_an_opaque_piece_percent": 42, "daylight_through_a_10_nm_film_percent": 22, "width_of_hyperbolic_range_eV": 0.0, "absorption_of_a_small_sphere_in_water_um2_per_um3": {"400 to 700 nm": 16, "700 to 1350 nm": 4.0}, "mean_interband_ε2_from_800_to_2500_nm": 32}, "structure": {"cell": {"a": 7.204, "c": 7.366}, "sites": [["Sc", "6h", 0.0132, 0.4111, 0.25], ["Au", "2b", 0, 0, 0.25], ["Au", "4f", "1/3", "2/3", 0.5185], ["Al", "6g", 0.7408, 0, 0]], "relaxed_in": "r²SCAN", "starting_structure": "a calculated one from the Materials Project"}, "ground_state": {"method": "r²SCAN", "program": "dft", "energy_above_hull_meV_per_atom": 0, "magnetic_order": "none"}, "notes_on_the_results": {"notes": ["The free electrons' plasma energy is 2.95 eV (2.0 across c and 4.2 along c). The plasmon is given for light polarised along c, where the crystal conducts best. That polarisation's ε₁ first rises through zero at 3.05 eV, but with an ε₂ of 11 that is too damped to count as a plasmon. The lowest zero that is sharp, or has little loss, is the plasmon at 12.70 eV.", "Up to 8 eV, the mean ε₂ of the transitions between bands has a local peak of 41 at 1.2 eV. For light polarised along c, the ε₂ of the transitions between bands is already over 1 at 0.3 eV, the lowest energy that is looked at, so no onset is given. A clear window, in which it stays under 1 just above the plasmon, is looked for only where the plasmon lies under 5 eV.", "At 633 nm, depending on the polarisation, it reflects 56% across c and 51% along c, a contrast of 5 points.", "The absorption of a small sphere of it in water has no strong, clear peak between 0.5 and 5 eV, but rises to 70 μm² per μm³ by 5 eV. The sphere's plasmon needs ε₁ near −3.5 and a small ε₂.", "From 0.31 eV to 1.55 eV, ε₁ is negative for one polarisation and positive for another, and that is the widest of several such stretches. But to count as hyperbolic it has to be larger in size than ε₂ in both, and no such range is 0.05 eV wide. Within that stretch it comes nearest at 0.64 eV, where ε is 26 + 18i across c and −41 + 45i along c."]}, "run_times": {"this_property": ["r²SCAN single point with independent-particle optics (18 atoms, 6×6×6 k-mesh, 127 empty bands): 81 min on 4 vCPUs (AMD EPYC)."]}}